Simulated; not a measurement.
{"formula": "SrAg2SiSe2S2", "space_group": "C2", "property": "Bader charges", "method": {"name": "r²SCAN, with Bader's analysis of the density", "program": "our DFT code", "known_error": "In our tests on over 100 crystals, our DFT code's and VASP's mean charges of an element differed by 0.01 e in the median, and by about 0.3 e at most, in perchlorates, where our DFT code's match a calculation with all the electrons."}, "notes": ["A Bader charge is not an oxidation state: in a salt it's usually smaller, and in an alloy it also counts how the atoms share the space.", "Our own script averages the atoms' charges, and gives any maximum of the density on a bond between two like atoms of a non-metal or metalloid to those atoms.", "The remaining notes are on the crystal's structure and ground state.", "r²SCAN puts Cu's and Ag's filled d levels too high, so such a compound's gap is typically 0.6 to 1.1 eV too narrow, and can close."], "structure": {"cell": {"a": 10.327, "b": 7.018, "c": 6.907, "beta": 131.11}, "sites": [["Ag", "4c", 0.1957, 0, 0.2095], ["Sr", "2a", 0, 0.4991, 0], ["Si", "2b", 0, 0.0152, 0.5], ["Se", "4c", 0.1589, 0.8165, 0.8476], ["S", "4c", 0.1607, 0.188, 0.4808]], "relaxed_in": "r²SCAN", "starting_structure": "a calculated one from the Open Quantum Materials Database"}, "values": {"mean_charges_e": {"Ag": 0.35, "Sr": 1.59, "Si": 2.47, "Se": -1.11, "S": -1.27}, "mean_basin_volumes_Å3": {"Ag": 21.3, "Sr": 20.1, "Si": 6.8, "Se": 31.2, "S": 28.3}}, "ground_state": {"method": "r²SCAN", "program": "our DFT code", "energy_above_hull_meV_per_atom": 22, "magnetic_order": "none"}, "run_times": {"this_property": ["Our DFT code, r²SCAN single point with Bader charges (8 atoms, 6×6×6 k-mesh): 32 s on 4 vCPUs (AMD EPYC)."]}}